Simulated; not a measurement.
{"formula": "Ag2Au2In", "space_group": "C2/m", "property": "Bader charges", "method": {"name": "r²SCAN, with Bader's analysis of the density", "program": "our DFT code", "known_error": "In our tests on over 100 crystals, our DFT code's and VASP's mean charges of an element differed by 0.01 e in the median, and by about 0.3 e at most, in perchlorates, where our DFT code's match a calculation with all the electrons."}, "notes": ["Sites are numbered by element in the order of the structure's list, and are given only where an element's atoms differ by 0.05 e or more.", "A Bader charge is not an oxidation state: in a salt it's usually smaller, and in an alloy it also counts how the atoms share the space.", "Our own script averages the atoms' charges, and gives any maximum of the density on a bond between two like atoms of a non-metal or metalloid to those atoms.", "Electrons between the atoms, as in an electride, count as an atom's unless the density has a maximum there.", "The values leave out spin–orbit coupling."], "caution": "The crystal's structure or ground state is in some doubt; see the notes after the results.", "structure": {"cell": {"a": 9.295, "b": 4.184, "c": 9.335, "beta": 88.94}, "sites": [["Ag", "4i", 0.0498, 0, 0.3516], ["Ag", "4i", 0.1495, 0, 0.0473], ["Au", "4i", 0.3509, 0, 0.451], ["Au", "4i", 0.4537, 0, 0.1502], ["In", "4i", 0.2478, 0, 0.7476]], "relaxed_in": "r²SCAN", "starting_structure": "a calculated one from the Alexandria database"}, "values": {"mean_charges_e": {"Ag": 0.07, "Au": -0.43, "In": 0.72}, "charges_of_unlike_sites_e": {"Au1": -0.4, "Au2": -0.46}, "mean_basin_volumes_Å3": {"Ag": 16.9, "Au": 20.2, "In": 16.6}}, "ground_state": {"method": "r²SCAN", "program": "our DFT code", "energy_above_hull_meV_per_atom": 26, "magnetic_order": "none"}, "notes_on_the_results": {"notes": ["The remaining notes are on the crystal's structure and ground state.", "Another structure of this formula, one from Alexandria in space group C2/c, lies 5 meV per atom below the crystal."]}, "run_times": {"this_property": ["Our DFT code, r²SCAN single point with Bader charges (10 atoms, 576 k-points): 37 s on 16 vCPUs (Intel Xeon)."]}}